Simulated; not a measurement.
{"title": "Si in place of P, by its depth in InP(001)-2×4 with mixed dimers", "sort": "surface segregation", "process": "epitaxy on InP from the vapour, or its doping, pretreatment or contamination", "equation": "Si (deep) + P (shallow) → Si (shallow) + P (deep)", "surface": "InP(001)-2×4 with mixed dimers: one In–P dimer on a whole layer of paired In atoms. It is clean.", "series": [{"series": "surface segregation, as its sublattice changes (dopant: Si; crystal: InP; face: (001)-2×4 with mixed dimers; cover: none)", "what_changes": "its sublattice", "here": "anion sites"}, {"series": "surface segregation, as the dopant changes (its sublattice: anion sites; crystal: InP; face: (001)-2×4 with mixed dimers; cover: none)", "what_changes": "the dopant", "here": "Si"}, {"series": "surface segregation, as the face changes (dopant: Si; its sublattice: anion sites; crystal: InP; cover: none)", "what_changes": "the face", "here": "(001)-2×4 with mixed dimers"}], "method": {"slab": "The slab has 11 atomic layers, and was built at the bulk's r²SCAN+rVV10 lattice constants. Its lowest two layers are held, as is the underside's ending of H on three dangling bonds in four. The top's reconstruction and cover were chosen, and weren't tested against others. The dopant was relaxed from the lattice's sites, and from those with four neighbours in the lattice also with one bond stretched. No other form, such as an interstitial, was searched for. For this record DFT relaxed all but the 56 held atoms of the slab's 188 (In₈₂SiP₈₁H₂₄), in a periodic cell of 16.65 by 16.65 Å at 90° (2.77 nm²) that is 27.5 Å high.", "dft": "Plane-wave PAW DFT in our DFT code, with a cutoff of 510 eV (around which the plane waves fade out), the single k-point (0.25, 0.25), Gaussian smearing of 0.02 eV and a dipole correction. Structures were converged on r²SCAN+rVV10's own forces, to 0.03 eV/Å unless a doubt says otherwise, by our optimiser, in which a learned potential only chooses the next point. Each energy is then a single point with a search for lower electronic states, magnetic ones included. The values in HSE06-D3(BJ), rev-vdW-DF2 and RPBE are such single points on r²SCAN+rVV10's structures, and not those methods' own minima or saddles. RPBE has no dispersion term, so can put a state that dispersion binds, as it does a large adsorbed molecule, far too high.", "search": "Each slab was relaxed by DFT from the built lattice, with no search for rebuilt forms, so a lower form may exist.", "warnings": "The optimiser's points go through the program's interface for dynamics, which can warn of a trajectory's energy whenever the search jumps to an unrelated structure. A real change of electronic state at a given structure shows against its single point, and is then listed as a doubt."}, "known_errors": ["This sort of step missed our check against measurements. Against 6 measured segregation enthalpies on Si(001) and Ge(001), r²SCAN+rVV10 was off by 0.29 eV on average (53% of their mean size), and too low in 4. On the same structures the error was 0.30 eV (53%) in HSE06-D3(BJ), 0.26 eV (47%) in rev-vdW-DF2, 0.28 eV (51%) in RPBE. Of 9 differences over 0.3 eV between those cases, r²SCAN+rVV10 had the right sign in 8, and was off by 0.39 eV (72%) on average. The references are all one laboratory's, from growth that may not have reached equilibrium, and no compound was checked.", "On our structures, mostly of non-metals, VASP's single points repeated 133 of r²SCAN+rVV10's barriers to 0.008 eV on average (1% of their mean size), and 159 reaction energies to 0.012 eV (1%). A finer k-mesh moved such values by under 0.01 eV on average (under 1%), and by 0.17 eV at most.", "Segregation energies can depend more on the k-mesh than that average, where the dopant gives a carrier. A dopant can also give its carrier to the surface's own states, and its energy then needn't have levelled off by the deep reference's layer.", "Energies are electronic ones, extrapolated to no smearing, with no zero-point, thermal or entropy terms and no spin–orbit coupling. They hold for this slab and coverage, and the slab's size wasn't varied for this case."], "doubts": ["Some of these results are doubtful; see the notes after them."], "values": [{"quantity": "segregation energy to the top atomic layer", "definition": "The neutral slab's energy with the Si atom there, less that with it in the seventh atomic layer, so it's negative where the shallower site is favoured. There is one Si atom to 277 Å² of the face, so neither state is the dilute bulk's. Where a layer has several such sites, the lowest counts.", "eV": {"r²SCAN+rVV10": -0.4, "HSE06-D3(BJ)": -0.63, "rev-vdW-DF2": -0.2, "RPBE": -0.27}, "agreement": "The slab's 3 methods with dispersion agree on the sign, and span 0.43 eV, or 108% of r²SCAN+rVV10's value. RPBE, without dispersion, has the same sign as r²SCAN+rVV10."}, {"quantity": "segregation energy to the third atomic layer", "definition": "As for the value before, at this site.", "eV": {"r²SCAN+rVV10": -0.38, "HSE06-D3(BJ)": -0.55, "rev-vdW-DF2": -0.22, "RPBE": -0.28}, "agreement": "The slab's 3 methods with dispersion agree on the sign, and span 0.33 eV, or 87% of r²SCAN+rVV10's value. RPBE, without dispersion, has the same sign as r²SCAN+rVV10."}, {"quantity": "segregation energy to the fifth atomic layer", "definition": "As for the value before, at this site.", "eV": {"r²SCAN+rVV10": -0.13, "HSE06-D3(BJ)": -0.17, "rev-vdW-DF2": -0.11, "RPBE": -0.1}, "agreement": "The slab's 3 methods with dispersion agree on the sign, and span 0.06 eV, or 46% of r²SCAN+rVV10's value. RPBE, without dispersion, has the same sign as r²SCAN+rVV10."}], "notes": ["HSE06-D3(BJ)'s values are less sure, since the program warned of the state “Si in the fifth atomic layer” and the state “Si in the seventh atomic layer” (gap may close)."], "states": {"about": "All of these are r²SCAN+rVV10's, unless a key names another method. An atom's number is its place in the cell, and a bonded neighbour is any atom within about 1.3 times the sum of the covalent radii, which at a saddle can be a mere contact. Atoms' moments are Hirshfeld's. A slab's gap and edges are those of the whole thin slab at its k-points, surface states and underside included, so they aren't the material's own. Those points omit Γ, so they can overstate even the slab's gap, and serve only to compare states. The dipole is the whole cell's, and is positive where its positive end is on top.", "each": [{"state": "Si in the top atomic layer", "formula": "In₈₂SiP₈₁H₂₄", "forms_relaxed_by_dft": 1, "bonded_neighbours_Å": {"Si3": "In14 2.61, In15 2.61, In2 2.62"}, "bader_charges_e": {"Si3": -0.34}, "moments_muB": {"cell": 1.0, "Si3": 0.65}, "gap_eV": {"r²SCAN+rVV10": 1.02, "HSE06-D3(BJ)": 1.32}, "band_edges_from_the_vacuum_eV": {"r²SCAN+rVV10": {"highest_filled": -4.6, "lowest_empty": -3.58}, "HSE06-D3(BJ)": {"highest_filled": -4.71, "lowest_empty": -3.39}}, "dipole_e_Å": 0.38, "positions_Å": "In2 8.39 7.24 21.47; Si3 8.39 9.85 21.65; In14 6.33 10.39 20.14; In15 10.45 10.39 20.14"}, {"state": "Si in the third atomic layer", "formula": "In₈₂SiP₈₁H₂₄", "forms_relaxed_by_dft": 8, "bonded_neighbours_Å": {"Si29": "In9 2.54, In45 2.59, In13 2.60, In46 2.68"}, "bader_charges_e": {"Si29": -0.49}, "moments_muB": {"cell": 1.0, "In11": 0.16, "In2": 0.15, "In10": 0.15}, "gap_eV": {"r²SCAN+rVV10": 0.39, "HSE06-D3(BJ)": 0.59}, "band_edges_from_the_vacuum_eV": {"r²SCAN+rVV10": {"highest_filled": -4.65, "lowest_empty": -4.26}, "HSE06-D3(BJ)": {"highest_filled": -4.7, "lowest_empty": -4.11}}, "dipole_e_Å": 0.32, "positions_Å": "In9 3.08 6.23 19.85; In13 3.45 10.41 20.08; Si29 2.10 8.44 19.05; In45 0.06 8.35 17.45; In46 4.12 8.32 17.29"}, {"state": "Si in the fifth atomic layer", "formula": "In₈₂SiP₈₁H₂₄", "forms_relaxed_by_dft": 6, "bonded_neighbours_Å": {"Si57": "In41 2.56, In45 2.56, In73 2.56, In76 2.56"}, "bader_charges_e": {"Si57": -0.42}, "moments_muB": {"cell": 0.62}, "gap_eV": {"r²SCAN+rVV10": 0.02, "HSE06-D3(BJ)": 0.08}, "dipole_e_Å": 0.28, "positions_Å": "In41 0.07 4.14 17.44; In45 0.05 8.33 17.38; Si57 0.06 6.22 15.95; In73 2.07 6.23 14.36; In76 -1.95 6.21 14.36"}, {"state": "Si in the seventh atomic layer", "formula": "In₈₂SiP₈₁H₂₄", "forms_relaxed_by_dft": 4, "bonded_neighbours_Å": {"Si93": "In73 2.54, In77 2.54, In110 2.54, In109 2.55"}, "bader_charges_e": {"Si93": -0.43}, "moments_muB": {"cell": 0.87}, "gap_eV": {"r²SCAN+rVV10": 0.04, "HSE06-D3(BJ)": 0.09}, "dipole_e_Å": 0.32, "positions_Å": "In73 2.07 6.24 14.33; In77 2.07 10.40 14.30; Si93 2.10 8.31 12.86; In109 0.06 8.33 11.34; In110 4.20 8.32 11.41"}]}, "notes_on_the_results": {"doubts": ["In at least one state a carrier lies partly on the slab's held underside, so the energies may differ from a thick crystal's."]}, "run_times": ["r²SCAN+rVV10 relaxation in our DFT code, with the learned potential PET-MAD choosing the steps, 18 runs (188 atoms): 1,329 to 5,867 s each on 32 vCPUs (AMD EPYC, Intel Xeon).", "r²SCAN+rVV10 single point in our DFT code, with a search for lower electronic states, 19 runs (188 atoms): 223 to 948 s each on 32 vCPUs (AMD EPYC, Intel Xeon).", "r²SCAN+rVV10 relaxation in our DFT code, with the learned potential PET-MAD choosing the steps (188 atoms): 1,710 s on 60 vCPUs (Intel Xeon).", "rev-vdW-DF2 single point in our DFT code, with a search for lower electronic states, 4 runs (188 atoms): 212 to 1,022 s each on 32 vCPUs (AMD EPYC, AMD EPYC 9755, Intel Xeon).", "RPBE single point in our DFT code, with a search for lower electronic states, 4 runs (188 atoms): 232 to 1,183 s each on 32 vCPUs (AMD EPYC 9755, Intel Xeon).", "HSE06-D3(BJ) single point in our DFT code, with a search for lower electronic states, 4 runs (188 atoms): 46 to 81 s each on one H100."]}